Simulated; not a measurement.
{"material": "amorphous SiO₂/largely crystalline HfO₂ with an oxide layer of 75% Mg and 25% Ga", "family": "dipole layers between amorphous silica and largely crystalline hafnia", "design": {"dopant": "Ga", "codopant": "Mg", "share": 75}, "added_cations_1e14_per_cm2": {"Ga": 1.81, "Mg": 5.44}, "method": "Learned potentials made this structure. NEP89 quenched the two films, and PET-MAD relaxed them, and then, with every mass set to 25 u, melted the middle of the stack at 5000 K, held it at 3200 K for 4.5 ps, cooled it to 1400 K in 9 ps and then to 100 K, and relaxed it. r²SCAN at 500 eV (PAW, Γ point, dipole correction) then relaxed it for up to 12 steps, towards 0.12 eV/Å. Atoms tagged 0 stayed where the potentials put them, and those tagged 2 moved as one body. The undoped stacks' and crystalline oxides' values were calculated beforehand in the DFT code, with the same PAW files. A threshold shift is the vacuum step of a blank, which is the same stack with a layer of HfO₂, less this stack's.", "check_against_measurements": "This method missed its check: for six elements, differences between mean shifts were 0.32 V off, where 0.25 was allowed and predicting no change gives 0.44. That supports a large change's direction, and not its size. The other quantities are unchecked. No measured shift was compared for Ga.", "limits": "There is no silicon channel, gate metal or fixed charge, and the layer was put at the interface by hand. The potentials have no explicit long-range electrostatics. PET-MAD's energies favour large dipoles more than r²SCAN's do, so it probably exaggerates differences between layers. The slab's free faces can set its gap. The melt's height is fixed by an assumed volume for each oxide, which the added thickness mostly repeats.", "note": "This is one small glass. Its step scatters from glass to glass by 0.6 to 1.2 V, depending on the layer, so only the mean of many is a prediction. A state's shares are as the DFT code divides it among the atoms, and another division would give other shares.", "zero_of_the_shifts": "The blank only adds HfO₂ to HfO₂, which should shift nothing, yet its vacuum step lies 0.26 ± 0.05 V from that of the stack with no layer, for an unknown cause. So the zero of these shifts is unsure by about that much, and those from the blank were mostly more negative than the measured ones. This layer's mean shift is negative from the blank and positive from the stack with no layer, so the calculation doesn't show which way it moves a threshold.", "threshold_shift_of_all_cells_V": {"mean": -0.257, "standard_error": 0.077, "cells": 128, "mean_from_the_stack_with_no_layer": 0.007}, "r2SCAN": {"vacuum_step_hafnia_less_silica_eV": -1.658, "slab_gap_eV": 4.054, "highest_filled_state_shares": {"O": 0.94, "Si": 0.01, "Hf": 0.02, "Mg": 0.02, "Ga": 0.01}, "lowest_empty_state_shares": {"O": 0.52, "Si": 0.01, "Hf": 0.24, "Mg": 0.03, "Ga": 0.2}, "threshold_shift_V": -0.286, "largest_force_left_eV_per_angstrom": 0.078, "dopants": {"Ga": {"effective_coordination_number": 4.19, "oxygen_bond_angstrom": 1.911, "share_of_its_oxygens_on_Si": 0.11, "share_of_its_oxygens_on_Hf": 0.78}, "Mg": {"effective_coordination_number": 4.5, "oxygen_bond_angstrom": 2.036, "share_of_its_oxygens_on_Si": 0.38, "share_of_its_oxygens_on_Hf": 0.67}}, "Si_O_Si_bridges": 43, "oxygens_on_one_Si": 10, "O_O_bonds": 0}, "structure_from_the_learned_potentials": {"cell_angstrom": [10.5, 10.5, 28.0], "elements": "O O O O O Si Si O Si Si Si Si O O O O O O Si O O O Si O Si Si O Si Si O O O O O O Si O O O O Si O O O O Si Si Si O O O Si Si Si O O O O O O O Si O O O Si O O Si Si O O Hf Hf O Hf Hf O Hf O O O O O Hf O O O O Hf O O Hf Hf Hf Hf Hf O Hf O O Hf Hf O O O O O O O O Hf O O Hf O Hf O O O O O Hf O O Hf O O O O O Hf O O O O Hf O Hf O O O Hf O Mg O O O Mg Mg O O O O Mg O Mg Mg Ga Ga O", "tags": "11100010101011010011110001001100010111001110101101010011110111000111000021212112221112111112212111112221211122222222222121111112212221112112122211111111111111111", "positions_angstrom": [[7.244, 0.597, 9.64], [0.945, 8.073, 9.105], [0.71, 9.882, 12.62], [3.056, 2.138, 5.171], [9.836, 2.84, 7.463], [6.588, 8.017, 8.42], [8.006, 10.405, 14.381], [6.633, 6.939, 7.216], [2.574, 8.215, 9.129], [5.746, 5.693, 6.728], [6.898, 3.987, 11.937], [9.728, 3.36, 5.909], [9.459, 10.002, 10.45], [5.379, 4.378, 12.269], [7.892, 8.933, 8.266], [2.512, 1.56, 11.304], [4.562, 0.267, 6.338], [6.863, 2.815, 7.403], [7.714, 6.527, 10.688], [1.286, 3.807, 11.167], [7.116, 2.398, 11.616], [6.524, 7.316, 9.879], [1.737, 2.535, 6.004], [1.404, 1.349, 7.08], [3.181, 6.99, 6.584], [0.112, 6.725, 9.512], [0.522, 5.616, 8.413], [4.098, 9.515, 7.205], [9.907, 0.079, 11.932], [3.414, 10.18, 12.926], [2.936, 9.624, 8.356], [5.341, 8.984, 8.094], [10.031, 4.957, 6.034], [10.368, 1.65, 11.879], [1.696, 6.51, 6.182], [1.079, 2.235, 10.973], [3.104, 8.071, 10.67], [2.252, 8.005, 13.299], [3.284, 7.019, 8.218], [5.412, 4.876, 8.089], [3.776, 1.122, 12.17], [0.666, 1.822, 9.489], [7.488, 4.897, 10.715], [1.871, 3.975, 6.773], [2.8, 5.776, 12.192], [6.883, 3.196, 5.809], [1.992, 9.591, 13.583], [1.25, 5.216, 11.939], [3.531, 8.483, 6.082], [0.32, 5.168, 13.224], [0.426, 2.668, 5.048], [3.251, 7.403, 12.143], [5.512, 3.273, 8.204], [0.095, 1.511, 8.036], [9.022, 6.827, 9.726], [7.839, 6.961, 12.226], [0.681, 6.342, 10.958], [9.075, 9.824, 15.475], [6.562, 4.777, 5.679], [5.077, 0.721, 11.261], [8.648, 10.378, 12.889], [8.514, 10.201, 9.1], [9.449, 0.382, 7.938], [4.343, 6.039, 6.003], [8.344, 2.953, 5.201], [6.28, 1.538, 10.532], [5.522, 2.686, 9.676], [4.722, 7.217, 12.765], [0.892, 5.282, 6.874], [4.426, 1.811, 5.962], [4.299, 2.592, 7.385], [5.72, 2.302, 5.113], [7.4, 1.767, 22.522], [7.286, 3.207, 18.805], [2.148, 0.623, 22.941], [9.328, 5.416, 17.15], [3.9, 1.774, 22.521], [5.502, 9.395, 19.323], [5.336, 5.532, 16.845], [2.145, 5.877, 22.949], [0.397, 3.027, 20.942], [9.148, 8.317, 22.89], [5.833, 7.032, 18.268], [8.61, 7.326, 17.542], [5.286, 0.24, 17.577], [5.652, 0.623, 22.944], [2.333, 4.138, 19.308], [5.59, 4.305, 19.27], [2.034, 9.448, 19.135], [7.54, 3.369, 15.152], [3.902, 3.987, 17.138], [0.395, 5.552, 21.134], [3.895, 7.027, 22.519], [0.4, 8.067, 18.91], [9.148, 9.685, 21.412], [4.445, 5.297, 13.735], [7.326, 8.409, 18.728], [4.959, 1.181, 15.912], [1.972, 5.45, 17.873], [7.149, 9.912, 17.44], [9.145, 5.875, 22.952], [0.397, 1.77, 22.522], [5.649, 9.688, 21.416], [5.789, 1.809, 18.735], [5.647, 5.879, 22.948], [0.623, 4.008, 17.099], [9.176, 9.336, 19.261], [0.126, 6.127, 18.556], [7.4, 0.302, 21.124], [5.647, 3.065, 22.896], [9.148, 3.062, 22.904], [2.147, 9.691, 21.412], [2.144, 8.318, 22.885], [0.397, 8.278, 20.932], [7.398, 7.024, 22.521], [0.397, 0.305, 21.126], [9.147, 4.434, 21.429], [7.407, 3.025, 20.943], [5.644, 8.319, 22.891], [1.944, 10.13, 15.101], [3.898, 8.279, 20.932], [9.264, 4.302, 15.39], [3.961, 2.941, 18.845], [3.841, 9.301, 17.212], [0.445, 1.095, 17.712], [1.956, 10.348, 17.211], [3.579, 6.522, 17.218], [7.402, 8.274, 20.934], [3.896, 5.551, 21.136], [3.272, 1.259, 18.025], [3.901, 0.305, 21.128], [5.648, 4.439, 21.426], [2.149, 3.064, 22.896], [7.692, 1.458, 14.764], [9.155, 4.089, 19.096], [7.767, 4.223, 13.305], [0.396, 7.026, 22.518], [8.504, 2.064, 17.623], [3.937, 7.966, 18.728], [9.146, 0.618, 22.942], [5.472, 6.484, 15.109], [7.399, 5.551, 21.135], [2.145, 4.438, 21.425], [3.899, 3.027, 20.939], [8.987, 5.824, 13.51], [8.429, 7.13, 14.813], [2.871, 4.412, 14.62], [7.269, 4.52, 17.114], [9.101, 0.145, 17.361], [4.015, 2.839, 15.306], [5.607, 4.008, 15.109], [0.325, 6.379, 16.019], [2.233, 6.973, 19.22], [4.228, 1.953, 13.452], [5.031, 0.241, 14.267], [6.593, 9.596, 14.243], [0.864, 4.679, 15.02], [6.682, 7.638, 13.846], [9.631, 8.0, 15.865], [10.265, 2.724, 18.151], [0.402, 8.922, 17.078]]}, "structure_after_r2SCAN": {"cell_angstrom": [10.5, 10.5, 28.0], "elements": "O O O O O Si Si O Si Si Si Si O O O O O O Si O O O Si O Si Si O Si Si O O O O O O Si O O O O Si O O O O Si Si Si O O O Si Si Si O O O O O O O Si O O O Si O O Si Si O O Hf Hf O Hf Hf O Hf O O O O O Hf O O O O Hf O O Hf Hf Hf Hf Hf O Hf O O Hf Hf O O O O O O O O Hf O O Hf O Hf O O O O O Hf O O Hf O O O O O Hf O O O O Hf O Hf O O O Hf O Mg O O O Mg Mg O O O O Mg O Mg Mg Ga Ga O", "tags": "11100010101011010011110001001100010111001110101101010011110111000111000021212112221112111112212111112221211122222222222121111112212221112112122211111111111111111", "positions_angstrom": [[7.268, 0.578, 9.585], [0.964, 8.069, 9.14], [0.788, 9.712, 12.497], [3.056, 2.138, 5.171], [9.836, 2.84, 7.463], [6.588, 8.017, 8.42], [8.071, 10.235, 14.318], [6.633, 6.939, 7.216], [2.591, 8.211, 9.136], [5.746, 5.693, 6.728], [6.948, 3.919, 11.844], [9.728, 3.36, 5.909], [9.498, 9.961, 10.405], [5.425, 4.297, 12.16], [7.892, 8.933, 8.266], [2.568, 1.456, 11.205], [4.562, 0.267, 6.338], [6.863, 2.815, 7.403], [7.735, 6.476, 10.643], [1.367, 3.724, 11.151], [7.171, 2.329, 11.543], [6.538, 7.29, 9.868], [1.737, 2.535, 6.004], [1.404, 1.349, 7.08], [3.181, 6.99, 6.584], [0.131, 6.716, 9.516], [0.522, 5.616, 8.413], [4.098, 9.515, 7.205], [9.983, -0.026, 11.887], [3.463, 10.077, 12.839], [2.936, 9.624, 8.356], [5.341, 8.984, 8.094], [10.031, 4.957, 6.034], [10.467, 1.542, 11.904], [1.696, 6.51, 6.182], [1.134, 2.157, 10.958], [3.15, 8.031, 10.662], [2.353, 7.892, 13.291], [3.284, 7.019, 8.218], [5.412, 4.876, 8.089], [3.823, 1.015, 12.08], [0.65, 1.805, 9.489], [7.538, 4.838, 10.626], [1.871, 3.975, 6.773], [2.852, 5.695, 12.126], [6.883, 3.196, 5.809], [2.051, 9.478, 13.499], [1.303, 5.142, 11.896], [3.531, 8.483, 6.082], [0.373, 5.069, 13.177], [0.426, 2.668, 5.048], [3.332, 7.312, 12.108], [5.512, 3.273, 8.204], [0.095, 1.511, 8.036], [9.044, 6.836, 9.715], [7.872, 6.853, 12.19], [0.7, 6.272, 10.944], [9.129, 9.636, 15.405], [6.562, 4.777, 5.679], [5.132, 0.616, 11.187], [8.737, 10.23, 12.842], [8.535, 10.182, 9.084], [9.449, 0.382, 7.938], [4.343, 6.039, 6.003], [8.344, 2.953, 5.201], [6.3, 1.493, 10.476], [5.516, 2.657, 9.666], [4.801, 7.097, 12.711], [0.892, 5.282, 6.874], [4.426, 1.811, 5.962], [4.299, 2.592, 7.385], [5.72, 2.302, 5.113], [7.415, 1.491, 22.401], [7.302, 2.957, 18.691], [2.162, 0.348, 22.82], [9.347, 5.192, 17.062], [3.914, 1.498, 22.4], [5.509, 9.153, 19.201], [5.357, 5.303, 16.757], [2.159, 5.602, 22.828], [0.411, 2.751, 20.822], [9.162, 8.041, 22.77], [5.857, 6.792, 18.166], [8.643, 7.089, 17.47], [5.304, -0.003, 17.445], [5.666, 0.348, 22.824], [2.358, 3.88, 19.187], [5.613, 4.057, 19.153], [2.063, 9.189, 19.024], [7.572, 3.206, 15.034], [3.96, 3.729, 17.029], [0.409, 5.277, 21.014], [3.91, 6.752, 22.398], [0.427, 7.818, 18.795], [9.162, 9.409, 21.292], [4.482, 5.152, 13.658], [7.336, 8.175, 18.61], [5.003, 0.985, 15.804], [1.989, 5.21, 17.776], [7.166, 9.664, 17.315], [9.16, 5.6, 22.831], [0.411, 1.494, 22.401], [5.663, 9.412, 21.295], [5.818, 1.563, 18.6], [5.662, 5.604, 22.828], [0.652, 3.764, 16.992], [9.196, 9.107, 19.141], [0.152, 5.873, 18.47], [7.414, 0.026, 21.003], [5.661, 2.79, 22.775], [9.163, 2.786, 22.784], [2.161, 9.415, 21.292], [2.158, 8.043, 22.764], [0.411, 8.003, 20.811], [7.412, 6.748, 22.4], [0.411, 0.03, 21.006], [9.161, 4.158, 21.309], [7.421, 2.749, 20.822], [5.658, 8.044, 22.77], [1.961, 10.036, 15.003], [3.912, 8.004, 20.812], [9.305, 4.1, 15.294], [3.989, 2.692, 18.73], [3.855, 9.061, 17.083], [0.471, 0.852, 17.643], [1.987, 10.129, 17.109], [3.602, 6.278, 17.124], [7.416, 7.998, 20.814], [3.911, 5.276, 21.015], [3.305, 1.01, 17.914], [3.915, 0.03, 21.008], [5.662, 4.164, 21.306], [2.164, 2.789, 22.776], [7.722, 1.288, 14.672], [9.169, 3.845, 18.981], [7.809, 4.123, 13.219], [0.41, 6.75, 22.398], [8.526, 1.814, 17.52], [3.945, 7.73, 18.606], [9.16, 0.343, 22.822], [5.51, 6.305, 15.049], [7.414, 5.276, 21.014], [2.159, 4.162, 21.304], [3.914, 2.751, 20.818], [9.035, 5.69, 13.441], [8.463, 6.948, 14.765], [2.911, 4.268, 14.544], [7.292, 4.276, 17.0], [9.124, -0.094, 17.299], [4.047, 2.659, 15.211], [5.636, 3.834, 14.984], [0.353, 6.162, 15.947], [2.25, 6.726, 19.113], [4.289, 1.848, 13.352], [5.144, 0.126, 14.125], [6.663, 9.429, 14.158], [0.9, 4.484, 14.937], [6.717, 7.472, 13.798], [9.689, 7.797, 15.784], [10.279, 2.485, 18.022], [0.459, 8.682, 16.968]]}, "run_times": ["melt and quench of 2 cells with the learned potential PET-MAD, 64 runs (161 atoms): 2,047 to 5,762 s each on 4 vCPUs (AMD EPYC, Intel Xeon).", "r²SCAN relaxation, 128 runs (161 atoms): 95 to 1,109 s each on 16 vCPUs (AMD EPYC, Intel Xeon).", "HSE06 single point, 4 runs (161 atoms): 437 to 727 s each on 16 vCPUs (AMD EPYC, Intel Xeon)."]}